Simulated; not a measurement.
{"formula": "CuCo2(AsO4)2", "space_group": "P-1", "property": "band gap", "method": {"name": "HSE06, without phonons or spin–orbit coupling", "program": "dft", "known_error": "In our tests on 44 magnetic insulators of 3d metals, HSE06 missed the measured gap, mostly an edge of absorption, by 0.7 eV on average, and was usually too wide."}, "notes": ["Whether the gap is direct is judged in the zone of the magnetic cell, which is twice as large as the crystal's primitive cell and folds its bands.", "Excitations within a partly filled d shell can absorb light far below this gap.", "The remaining notes are on the crystal's structure and ground state.", "r²SCAN+U can choose the wrong magnetic order, or give one to a crystal that really has none."], "structure": {"cell": {"a": 5.038, "b": 5.325, "c": 6.673, "alpha": 70.48, "beta": 86.47, "gamma": 68.42}, "sites": [["Cu", "1a", 0, 0, 0], ["Co", "2i", 0.2774, 0.2358, 0.3226], ["As", "2i", 0.3655, 0.3575, 0.7837], ["O", "2i", 0.1402, 0.6907, 0.6595], ["O", "2i", 0.2336, 0.2054, 0.0147], ["O", "2i", 0.3108, 0.6323, 0.1629], ["O", "2i", 0.405, 0.1521, 0.6281]], "relaxed_in": "r²SCAN+U (U = 2.3 eV on Co)", "starting_structure": "a calculated one from the Open Quantum Materials Database"}, "values": {"band_gap_eV": 3.17, "gap_type": "indirect", "least_direct_gap_eV": 3.29, "sizes_of_the_largest_moments_within_atomic_spheres_μB": {"Co": 2.59, "Cu": 0.75}}, "ground_state": {"method": "r²SCAN+U", "program": "dft", "energy_above_hull_meV_per_atom": 0, "band_gap_eV": 1.46, "magnetic_order": "antiferromagnetic"}, "run_times": {"this_property": ["HSE06 single point with band energies (26 atoms, 24 k-points, bands at 5 k-points, spin-polarised): 1.8 min on 16 vCPUs (AMD EPYC)."]}}